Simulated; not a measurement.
{"material": "amorphous Si₆₆Y₂₈Mg₆ oxynitride with 42% N", "family": "silicate glasses and oxynitrides", "design": {"base": "Si", "second": "Mg", "second_percent": 6, "third": "Y", "third_percent": 28, "fourth": null, "fourth_percent": 0, "nitrogen": 42}, "nominal_atomic_percent": {"Mg": 2.41, "N": 25.12, "O": 34.68, "Si": 26.53, "Y": 11.26}, "method": "One cell of this glass, which learned potentials quenched from the melt and DFT then relaxed. One cell's values scatter about the glass's. Springs kept the hot anions from pairing. So fast a quench leaves more disorder than a real glass has, and the composition may really crystallise or unmix. VASP then calculated the cells in r²SCAN+rVV10 at one k-point, without spin. A cell counts as relaxed if no force is over 0.15 eV/Å. A learned potential proposes how the ions follow a strain or a field, and directions in which it slides are pinned. That can leave one cell's modulus a fifth too high. The moduli are Voigt's averages, an upper bound. Neighbours are counted within 1.32 times the cation's usual distance to its three nearest anions, and their means are over the cations. The mean bond length averages each kind of bond's median. The formation energy is from the elements' crystals and molecules, whose runs had their own cutoff and k-meshes, with no correction. The electrons' responses are plain r²SCAN's. The spectrum is of independent electrons on a finer mesh, with the empty bands raised by HSE06's shift. Tauc's line is fitted where α is 30,000 to 200,000 per cm, and no gap is given where it ends well below the cells' lowest transitions. The index is at 633 nm, from ε∞ in a finite field, with that spectrum's dispersion.", "check_against_measurements": {"summary": "Against measurements on dense films and bulk glasses of oxides and oxynitrides, this method's mean error, and its root-mean-square error in a change, were: density 1% low and 5% (45 cases); Young's modulus 18% low and 21% (29 cases); index 1% high and 3% (34 cases); dielectric constant κ 3% low and 37% (76 cases); Tauc gap 13% low and 23% (31 cases, and 1 with no value). Over amorphous materials of all sorts, they were 1% high and 2% for 50 bond lengths, and 1% high and 13% for 53 coordination numbers. No formation energy or thermal conductivity was compared.", "properties": {"density": {"bar": "met", "least_change_taken_as_resolved": "12%"}, "Young's modulus": {"bar": "missed, with an error in a change of 21% (23% among films), against a bar of 11% and 64% for predicting no change", "least_change_taken_as_resolved": "26%"}, "refractive index": {"bar": "missed, with an error in a change of 4.1% among films, against a bar of 3.5% and 19% for predicting no change", "least_change_taken_as_resolved": "7%"}, "dielectric constant κ": {"bar": "missed, with an error in a change of 37% (45% among films), against a bar of 15% and 90% for predicting no change", "least_change_taken_as_resolved": "45%"}, "Tauc gap": {"bar": "missed, with an error in a change of 23%, against a bar of 9% and 39% for predicting no change", "least_change_taken_as_resolved": "26%"}, "mean bond length": {"bar": "missed, with an error in a change of 2.7% among films, against a bar of 2% and 22% for predicting no change", "least_change_taken_as_resolved": "4%"}, "mean coordination number": {"bar": "missed, with an error in a change of 13% (15% among films), against a bar of 10% and 69% for predicting no change", "least_change_taken_as_resolved": "17%"}}}, "atoms_in_the_cell": {"Mg": 2, "N": 25, "O": 35, "Si": 27, "Y": 11}, "density_g_per_cm3": 3.623, "youngs_modulus_gpa": 132.441, "mean_coordination": 4.7, "mean_bond_length_angstrom": 1.961, "formation_energy_ev_per_atom": -2.362, "static_dielectric_constant": 11.246, "refractive_index": 1.894, "tauc_gap_ev": 4.98, "bulk_modulus_gpa": 102.974, "shear_modulus_gpa": 51.508, "electronic_dielectric_constant": 3.497, "hse06_gap_between_levels_at_gamma_ev": 4.605, "failures": [], "structure_from_the_learned_potential": {"cubic_cell_side_angstrom": 10.756, "positions_angstrom": {"Mg": [[7.91, 10.299, 7.119], [10.637, 7.788, 0.883]], "N": [[8.172, 7.08, 1.179], [4.795, 1.931, 8.81], [4.861, 2.332, 1.85], [10.708, 7.03, 5.873], [5.25, 7.257, 7.449], [5.582, 0.826, 4.433], [3.585, 0.424, 6.527], [3.6, 5.946, 9.391], [9.887, 2.752, 10.188], [6.787, 9.544, 0.387], [10.283, 9.624, 4.952], [6.214, 1.974, 6.788], [5.709, 4.552, 8.395], [3.908, 5.438, 6.124], [2.416, 8.07, 7.855], [8.354, 9.472, 2.6], [9.161, 0.197, 8.674], [1.874, 1.455, 8.424], [2.563, 2.92, 6.175], [7.306, 3.105, 4.292], [7.575, 2.553, 9.316], [5.985, 10.179, 7.86], [9.286, 7.638, 3.784], [0.946, 9.752, 9.787], [1.001, 6.526, 1.954]], "O": [[0.345, 9.356, 2.251], [5.383, 4.716, 3.25], [1.145, 1.19, 0.256], [6.432, 5.425, 5.689], [0.871, 6.972, 9.907], [7.359, 8.048, 9.026], [9.247, 4.329, 7.887], [8.422, 0.866, 5.56], [2.311, 7.582, 4.114], [3.701, 6.538, 2.231], [10.278, 1.116, 3.608], [2.765, 8.646, 1.554], [4.684, 10.509, 2.009], [1.829, 4.812, 4.477], [6.992, 0.988, 2.086], [4.62, 8.494, 9.465], [6.181, 7.808, 3.045], [7.048, 4.171, 1.347], [4.629, 4.435, 0.418], [2.807, 0.565, 3.941], [10.179, 3.648, 4.287], [8.809, 0.688, 0.558], [7.718, 5.804, 3.512], [9.342, 8.768, 10.438], [8.19, 8.524, 6.326], [0.699, 2.969, 1.899], [9.47, 4.777, 1.832], [10.501, 8.489, 8.137], [0.673, 1.01, 5.947], [4.112, 9.156, 4.892], [3.269, 0.084, 10.489], [8.493, 5.175, 10.164], [5.968, 6.557, 10.693], [1.647, 3.729, 10.302], [1.572, 4.967, 7.325]], "Si": [[7.804, 7.54, 2.869], [5.149, 5.43, 9.912], [0.599, 2.735, 0.305], [2.29, 7.391, 2.518], [6.876, 1.787, 5.229], [6.195, 2.84, 8.302], [2.137, 1.421, 6.777], [3.807, 7.361, 8.464], [5.935, 8.576, 8.376], [9.449, 8.083, 5.472], [10.031, 0.553, 5.1], [5.36, 5.586, 6.946], [7.756, 8.212, 10.612], [8.842, 1.401, 9.816], [1.227, 8.27, 8.978], [2.458, 4.613, 5.959], [4.064, 0.016, 4.905], [5.033, 0.784, 7.478], [7.788, 10.462, 1.424], [5.458, 3.891, 1.786], [1.878, 0.436, 9.716], [8.213, 5.348, 1.018], [6.768, 4.693, 4.232], [10.038, 9.675, 9.234], [9.863, 9.223, 3.273], [8.821, 3.818, 9.323], [5.458, 1.027, 2.734]], "Y": [[4.558, 7.016, 4.426], [1.297, 2.656, 4.1], [9.019, 2.805, 2.712], [1.612, 8.655, 5.797], [2.255, 10.667, 1.882], [2.968, 3.541, 8.517], [4.96, 8.24, 1.17], [10.539, 6.014, 7.788], [2.324, 5.52, 0.496], [5.283, 0.759, 10.666], [10.597, 5.696, 3.78]]}}, "structure_relaxed_by_dft": {"cubic_cell_side_angstrom": 10.729, "positions_angstrom": {"Mg": [[7.907, 10.292, 7.094], [10.576, 7.741, 0.882]], "N": [[8.153, 7.062, 1.189], [4.791, 1.932, 8.788], [4.796, 2.34, 1.878], [10.693, 7.002, 5.859], [5.25, 7.243, 7.422], [5.566, 0.802, 4.428], [3.581, 0.423, 6.523], [3.604, 5.945, 9.374], [9.862, 2.759, 10.184], [6.765, 9.529, 0.385], [10.269, 9.602, 4.946], [6.202, 1.983, 6.766], [5.716, 4.553, 8.384], [3.914, 5.414, 6.121], [2.412, 8.042, 7.825], [8.312, 9.468, 2.615], [9.142, 0.201, 8.656], [1.866, 1.473, 8.406], [2.574, 2.908, 6.131], [7.282, 3.08, 4.255], [7.562, 2.55, 9.303], [5.995, 10.161, 7.824], [9.248, 7.622, 3.785], [0.948, 9.735, 9.752], [0.967, 6.485, 1.947]], "O": [[0.322, 9.312, 2.227], [5.353, 4.724, 3.255], [1.132, 1.191, 0.26], [6.443, 5.393, 5.683], [0.872, 6.944, 9.888], [7.349, 8.03, 9.001], [9.231, 4.309, 7.858], [8.417, 0.874, 5.539], [2.277, 7.597, 4.087], [3.669, 6.52, 2.226], [10.284, 1.09, 3.572], [2.728, 8.612, 1.513], [4.645, 10.481, 2.017], [1.85, 4.81, 4.446], [6.941, 1.005, 2.051], [4.617, 8.49, 9.431], [6.147, 7.775, 3.043], [7.011, 4.156, 1.344], [4.612, 4.432, 0.418], [2.785, 0.529, 3.947], [10.163, 3.604, 4.284], [8.8, 0.69, 0.572], [7.706, 5.772, 3.491], [9.313, 8.738, 10.419], [8.185, 8.514, 6.338], [0.752, 3.011, 1.888], [9.445, 4.737, 1.819], [10.473, 8.456, 8.116], [0.675, 1.018, 5.937], [4.091, 9.101, 4.919], [3.263, 0.089, 10.477], [8.466, 5.177, 10.136], [5.969, 6.555, 10.678], [1.653, 3.72, 10.24], [1.577, 4.95, 7.294]], "Si": [[7.773, 7.52, 2.874], [5.15, 5.425, 9.892], [0.615, 2.744, 0.299], [2.242, 7.37, 2.496], [6.858, 1.779, 5.213], [6.189, 2.839, 8.281], [2.136, 1.426, 6.763], [3.806, 7.348, 8.437], [5.935, 8.562, 8.334], [9.435, 8.061, 5.473], [10.027, 0.556, 5.079], [5.37, 5.578, 6.931], [7.72, 8.184, 10.592], [8.832, 1.403, 9.8], [1.232, 8.248, 8.96], [2.468, 4.597, 5.933], [4.053, 10.717, 4.911], [5.025, 0.784, 7.462], [7.759, 10.446, 1.425], [5.424, 3.885, 1.795], [1.877, 0.444, 9.69], [8.184, 5.332, 1.024], [6.756, 4.67, 4.22], [10.011, 9.645, 9.215], [9.825, 9.209, 3.274], [8.799, 3.815, 9.302], [5.417, 1.031, 2.74]], "Y": [[4.506, 6.957, 4.385], [1.331, 2.65, 4.066], [9.007, 2.771, 2.686], [1.63, 8.661, 5.787], [2.213, 10.628, 1.882], [2.988, 3.554, 8.485], [4.923, 8.236, 1.163], [10.527, 5.994, 7.776], [2.308, 5.497, 0.499], [5.269, 0.761, 10.644], [10.556, 5.667, 3.783]]}}, "run_times": ["melt and quench on the learned potential PET-MAD-S 1.6 (with VASP's single points, to correct its pressure), 6 runs (99 to 102 atoms): 5,147 to 6,900 s each on 4 vCPUs (AMD EPYC).", "r²SCAN+rVV10 relaxation in VASP, 6 runs (99 to 102 atoms): 268 to 703 s each on 16 vCPUs (AMD EPYC).", "r²SCAN response to a field in VASP, 4 runs (99 to 102 atoms): 1,062 to 1,770 s each on 16 vCPUs (AMD EPYC).", "r²SCAN+rVV10 force constants in VASP, 4 runs (99 to 102 atoms): 435 to 905 s each on 16 vCPUs (AMD EPYC, Intel Xeon).", "r²SCAN+rVV10 elastic constants in VASP, 6 runs (99 to 102 atoms): 643 to 1,547 s each on 16 vCPUs (AMD EPYC, Intel Xeon).", "HSE06 levels in VASP, 4 runs (99 to 102 atoms): 127 to 332 s each on 16 vCPUs (AMD EPYC, Intel Xeon).", "r²SCAN optical spectrum in VASP, 4 runs (99 to 102 atoms): 561 to 743 s each on 16 vCPUs (AMD EPYC)."]}